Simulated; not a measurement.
{"film": "amorphous In–Ga–Zn oxide (In:Ga:Zn = 2:3:1)", "defect": "one H in an oxygen vacancy", "series": "Single H atoms in oxygen vacancies in amorphous In–Ga–Zn oxide (In:Ga:Zn = 2:3:1), from site to site", "method": "Plane-wave PAW DFT in our DFT code, at the one k-point (¼, ¼, ¼) and at the film's own fixed lattice. r²SCAN found the structures, with the middle of a smooth cutoff at 330 eV in the searches and then at 540 eV. HSE06, DD-PBE0 and HISS are single points at those structures, at 510 eV. DD-PBE0 has 1/ε∞ = 0.282 of exact exchange, by the film's calculated ε∞, and HISS is a double range-separated hybrid. An even number of electrons was relaxed without spin, and then tested for a lower magnetic state in r²SCAN, but in the hybrids only at saddles with a narrow gap. \"HSE06, relaxed\" is no single point, but has each structure converged again in HSE06. At each charge DFT relaxed starting structures about the site, and for a full shell that stayed there a learned potential proposed more. The lowest form at the site was taken, which needn't be the lowest in the cell. Where hops were searched, it then settled, step by step, into any lower minimum that it reaches with its electrons kept, either over less than 0.2 eV or, if that minimum is no hop away, by a way no higher than its lowest hop. Values are for the settled form unless they say otherwise. Only forms with the H on metal were searched, and a hydroxyl beside trapped electrons may lie lower. Further electrons count as the defect's if a metal within 4.2 Å of the H has a good share of them, so their trap may be a new bond beside it. Some starts at −1 moved metals or an O by 1 to 3 Å to make room for one, and how fast such a form arises is unknown. The learned potential followed up only the first round of those starts, and only where that gave a new or lower form. A formation energy has the Fermi level at the conduction edge, counts O from ½O₂ and H from ½H₂ at rest, and has Kumagai and Oba's correction for a charge's images. A level (q/q′) is the Fermi level at which those charges tie. Levels are counted from the same method's conduction edge in the perfect cell, with its atoms at rest, so a negative one is in the gap and a positive one in the band. That edge is at Γ, from a 2×2×2 mesh. Electrons that spread over more than a quarter of the atoms are the band's, and give no value. Atoms' shares and charges, lengths and harmonic wavenumbers are r²SCAN's. A free energy adds the ideal gas and three modes for each atom that comes or goes, and no other change in the film's vibrations or edges. To see whether the glass itself had relaxed, each full shell's form was undone, with any missing O put back in the best of up to 25 holes. A form one hop away wasn't, and may include such a gain. It's the end of one of the lowest few hops, and others may end lower. In, Ga and Zn count as bonded to O within 2.65, 2.35 and 2.5 Å, and to H within 2.45, 2.2 and 2.25. A bond to O is broken or made if it passes that by 0.15 Å on both sides. Coordinates are in Å from the O, the vacant site, the H or the middle of two H.", "film's_making": "The film is modelled by 8 cubic, periodic and stoichiometric cells of 174 atoms, with no surface and no hydrogen of their own. A learned potential cooled each from a melt, at 10 K/ps from 1,900 to 700 K, at no pressure. r²SCAN relaxed the cells to zero pressure, though a cube keeps a shear stress of about 1 GPa, and aged them: it put a vacancy (neutral, and +2) or a proton at each O, or a hydride beside each metal atom, relaxed, undid that and relaxed again, and kept any form that was over 0.04 eV lower with no O–O or metal–metal bond. A wider search can still find lower ones. A sputtered or ALD film isn't made so, and its structure may differ.", "known_errors": "At 34 sites r²SCAN's search was repeated with twice the effort and another seed. Of their 60 forms, 49 kept their energy within 0.05 eV. Seven came out lower, by up to 0.4 eV (about 30% of r²SCAN's gap), and four higher, by up to 0.75. Forms in five compositions were relaxed again in cells eight times as large, in r²SCAN at the lower cutoff and with no new search. Some bare vacancies then gave their electrons to the band, and fell by 0.4 to 1.5 eV (30% of r²SCAN's gap or more), so the small cell can hold forms that a film wouldn't. They were all three neutral ones whose filled level lay within 0.3 eV of the conduction edge, three of 13 from there to 0.7, and seven of nine at +1 within 0.6, but none of 13 deeper forms. With electrons kept at the defect, 39 levels moved by 0.05 eV (root mean square; 4% of that gap), and 81 formation energies by 0.06, but 20 others, in which more than five atoms move over 0.5 Å, by 0.18 (15%). At the same structures, 16 r²SCAN levels differed in VASP by 0.04 eV, and 40 formation energies by 0.07 (root mean squares; 3 and 5% of the gap). From each method's conduction edge, 29 levels lay on average 0.57 eV higher in r²SCAN than in the RPA with G₀W₀'s edge, and 0.40 higher in HSE06 (19 and 14% of G₀W₀'s gap). DD-PBE0's and HISS's differed from the RPA's by 2 and 5% of it (root mean squares), though their gaps are 17% wider. Those tests were made before starts that rearrange the film were added at −1. With about twice the starts, that form's energy then stayed within 0.05 eV at 11 of 16 sites, fell at two, by up to 0.7 eV (about half of r²SCAN's gap), and rose at three, by up to 0.5. In cells eight times as large, 20 forms with two electrons trapped beside one H were relaxed again too. Five of the nine whose filled level lay over r²SCAN's conduction edge or within 0.3 eV of it gave them to the band, but none of 11 deeper ones. With their electrons kept, their levels moved by 0.05 eV (root mean square; 3% of r²SCAN's gap). ", "lab_check": "We found no measured thermodynamic level or formation energy of this defect in an amorphous film, so those and their trends with composition are unchecked. In crystalline ZnO, r²SCAN makes H on an O site a shallow donor, as is observed. Five of hydrogen's harmonic wavenumbers in crystalline ZnO and In₂O₃ were 5.3% from measured ones in r²SCAN (root mean square, with the stretches' anharmonicity taken out), which just misses our bar of 5%. This defect's two were 8% low and 5% high. HSE06's gap of amorphous InGaZnO₄ is 21% under measured ones, and DD-PBE0's and HISS's are 8 to 9% over.", "cell": {"atoms": "In24 Ga36 Zn12 O102", "side_Å": 13.04, "film's_density_g/cm³": 5.81}, "site": "cell 4, site 146 (In2Ga2), an O that was chosen at random, apart from its cell's others", "that_O_in_the_perfect_film": {"its_metals_(and_how_many_O_each_has)": "Ga at 1.86 Å (4 O), Ga at 2.06 Å (6 O), In at 2.20 Å (5 O), In at 2.23 Å (5 O)", "Bader_charge_e": -1.3, "electron's_potential_energy_over_the_mean_at_O_eV": -0.7, "atoms_within_3.5_Å_xyz": "O 0.00 0.00 0.00; Ga 1.64 0.04 -0.88; Ga -1.83 0.57 -0.76; In -0.72 -1.93 0.76; In -0.01 1.46 1.68; O 2.58 -0.14 0.69; O -2.04 1.27 1.20; O -2.46 -1.25 -0.31; O -1.33 -0.28 -2.47; O -1.25 2.31 -1.32; O 2.00 -1.55 -1.79; O 0.41 0.06 3.20; O 2.37 1.67 -1.40; O 0.97 -2.84 1.57; O 0.94 3.15 1.01; O -1.93 -1.52 2.41"}, "cell's_gap_eV": {"r²SCAN": 1.7, "HSE06": 2.83, "DD-PBE0": 3.84, "HISS": 3.78, "HSE06, relaxed": 2.9}, "calculated_static_permittivity_in_the_correction": 12.9, "charges": [{"charge": "+1", "starting_structures": "24", "hydrogen_is": "H on metal", "hydrogen": [{"nearest_O_Å": 2.549, "its_metals": "Ga at 1.62 Å (3 O), Ga at 2.16 Å (5 O)", "Bader_charge_e": -0.48}], "from_the_chosen_site_Å": 0.34, "film's_change": {"furthest_move": "In by 0.25 Å"}, "atoms_within_3.5_Å_xyz": "H 0.00 0.00 0.00; Ga 1.50 -0.01 -0.61; Ga -2.04 0.53 -0.48; O 2.32 -0.13 1.04; In -0.06 1.49 2.10; O -1.46 -0.34 -2.13; In -0.95 -2.17 1.21; O -2.00 1.16 1.45; O -2.46 -1.30 0.06; O -1.38 2.22 -1.03; O 1.89 -1.60 -1.48; O 2.30 1.61 -1.09; O 0.79 3.14 1.29", "H's_wavenumbers_cm⁻¹": [1681, 703, 555], "formation_energy_eV": {"r²SCAN": 4.19, "HSE06": 4.23, "DD-PBE0": 4.69, "HISS": 4.87, "HSE06, relaxed": 4.26}, "of_which_the_images'_correction_in_r²SCAN_eV": 0.11, "a_lower_form_one_hop_away": {"hop": "from H on metal to a hydroxyl", "barrier_in_r²SCAN_eV": 0.76, "formation_energy_eV": {"r²SCAN": 3.48, "HSE06": 3.5, "DD-PBE0": 4.01, "HISS": 4.39, "HSE06, relaxed": 3.55}}, "to_add_for_a_free_energy_eV": {"for its O, against 0.2 bar of O₂": {"100 °C": -0.4}, "for its H, against 0.05 bar of H₂": {"100 °C": 0.3, "250 °C": 0.41}, "note": "Those two gases can't be in equilibrium together. In H₂, water sets a far lower potential for O, which wasn't calculated."}}, {"charge": "0", "starting_structures": "10, of which 7 gave electrons to the conduction band and 1 trapped their charge elsewhere in the film", "hydrogen_is": "H on metal", "hydrogen": [{"nearest_O_Å": 2.325, "its_metals": "Ga at 1.53 Å (3 O)", "Bader_charge_e": -0.39}], "trapped_electrons": {"of_the_highest_filled_level": "In with 4 O has 25% (and gains 0.40 e), In with 5 O has 6% (and gains 0.10 e)", "closest_of_those_metals": "In–In at 3.52 Å, against 3.58 in the perfect film"}, "from_the_chosen_site_Å": 1.29, "film's_change": {"furthest_move": "O by 0.42 Å", "bonds_made": "1 In–O"}, "trapped_electrons'_Kohn–Sham_level_eV": {"r²SCAN": 0.05, "HSE06": -0.35, "DD-PBE0": -1.2, "HISS": -0.77, "HSE06, relaxed": -0.54}, "formation_energy_eV": {"r²SCAN": 4.73, "HSE06": 4.66, "DD-PBE0": 4.74, "HISS": 5.09, "HSE06, relaxed": 4.66}}, {"charge": "−1", "starting_structures": "73, of which 34 gave electrons to the conduction band, 7 trapped their charge elsewhere in the film and 2 went to another place or bonding", "hydrogen_is": "H on metal", "hydrogen": [{"nearest_O_Å": 2.336, "its_metals": "Ga at 1.51 Å (3 O)", "Bader_charge_e": -0.34}], "trapped_electrons": {"of_the_highest_filled_level": "In with 4 O has 20% (and gains 0.57 e), In with 4 O has 16% (and gains 0.49 e)", "closest_of_those_metals": "In–In at 2.92 Å, against 3.58 in the perfect film"}, "from_the_chosen_site_Å": 1.87, "film's_change": {"furthest_move": "In by 0.68 Å", "move_over_0.5_Å": "1 In and 1 O", "bonds_broken": "1 In–O"}, "atoms_within_3.5_Å_xyz": "H 0.00 0.00 0.00; Ga 1.35 -0.56 0.39; O -1.98 -0.97 -0.78; O -1.88 1.58 0.31; O -0.43 1.35 -2.14; O 2.46 1.04 0.39; Ga -2.59 -0.13 0.87; O 1.63 -2.31 -0.21; Ga -1.84 0.16 -2.19; Ga -0.83 2.72 -0.84; In -0.30 0.25 2.94; O 1.88 -0.76 2.23; O 2.62 -0.12 -2.08; O 0.60 3.30 0.17; O 0.57 -1.72 -2.86; Ga 2.73 1.57 -1.40", "H's_wavenumbers_cm⁻¹": [2185, 646, 510], "trapped_electrons'_Kohn–Sham_level_eV": {"r²SCAN": -0.3, "HSE06": -0.86, "DD-PBE0": -1.73, "HISS": -1.32, "HSE06, relaxed": -0.94}, "formation_energy_eV": {"r²SCAN": 4.91, "HSE06": 4.52, "DD-PBE0": 4.15, "HISS": 4.55, "HSE06, relaxed": 4.47}, "of_which_the_images'_correction_in_r²SCAN_eV": 0.1, "to_add_for_a_free_energy_eV": {"for its O, against 0.2 bar of O₂": {"100 °C": -0.4}, "for its H, against 0.05 bar of H₂": {"100 °C": 0.32}, "note": "Those two gases can't be in equilibrium together. In H₂, water sets a far lower potential for O, which wasn't calculated."}}], "level_(+1/−1)_from_the_conduction_edge_eV": {"r²SCAN": 0.36, "HSE06": 0.15, "DD-PBE0": -0.27, "HISS": -0.16, "HSE06, relaxed": 0.1}, "that_level_with_the_lower_forms_one_hop_away_eV": {"r²SCAN": 0.71, "HSE06": 0.51, "DD-PBE0": 0.07, "HISS": 0.08, "HSE06, relaxed": 0.46}, "stable_charge_at_the_conduction_edge,_before_any_hop": {"r²SCAN": "+1", "HSE06": "+1", "DD-PBE0": "−1", "HISS": "−1", "HSE06, relaxed": "+1"}, "those_methods_agree_on_it": false, "formation_energy_of_this_site's_vacancy_with_no_H,_before_any_settling_elsewhere,_by_charge_eV": {"+2": {"r²SCAN": 4.13, "HSE06": 4.57, "DD-PBE0": 5.55, "HISS": 6.03, "HSE06, relaxed": 4.66}, "0": {"r²SCAN": 4.32, "HSE06": 4.14, "DD-PBE0": 4.23, "HISS": 4.68, "HSE06, relaxed": 4.14}}, "energy_of_filling_it_from_H₂,_for_each_H,_with_electrons_at_the_conduction_edge_eV": {"from charge 0 to +1": {"r²SCAN": -0.14, "HSE06": 0.08, "DD-PBE0": 0.46, "HISS": 0.19, "HSE06, relaxed": 0.12}, "from charge +2 to +1": {"r²SCAN": 0.05, "HSE06": -0.35, "DD-PBE0": -0.86, "HISS": -1.17, "HSE06, relaxed": -0.4}}, "notes": ["At charge 0, in r²SCAN, HSE06 and relaxed HSE06, the highest filled level lies over the conduction edge or within 0.6 eV of it, so in a larger cell the band may take its electrons.", "At charge −1, a start in which the vacancy or its H went to another place or bonding lay 0.6 eV lower in the search.", "In DD-PBE0 and HISS, the other charge is the stable one after that hop."], "note_on_the_runs": "A run of rough relaxations has up to four, with the time of all and the steps of the longest.", "run_times": ["rough r²SCAN relaxations of a search, in our DFT code, 10 runs (174 atoms): 64 to 287 s each on 8 vCPUs (AMD EPYC).", "relaxations with a learned potential, and not DFT, 2 runs (174 atoms): 6 to 9 s each on one shared H100.", "rough r²SCAN relaxations of a search, in our DFT code, 36 runs (174 atoms): 117 to 2,755 s each on 4 vCPUs (AMD EPYC, Intel Xeon).", "r²SCAN relaxation and single point, in our DFT code, 3 runs (174 atoms): 195 to 702 s each on 8 vCPUs (AMD EPYC, Intel Xeon).", "single points in HSE06, DD-PBE0, HISS, with the search for lower states, in our DFT code, 3 runs (174 atoms): 40 to 147 s each on one H100.", "HSE06 relaxation and single point, in our DFT code, 3 runs (174 atoms): 26 to 66 s each on one H100.", "r²SCAN force constants by finite differences, in our DFT code, 3 runs (174 atoms): 181 to 247 s each on 8 vCPUs (AMD EPYC, Intel Xeon).", "the molecule O₂ in each method, in our DFT code (2 atoms): 42 s on one H200.", "the molecule H₂ in each method, in our DFT code (2 atoms): 59 s on one H200.", "rough r²SCAN relaxations of a search, in our DFT code (174 atoms): 9 s on one H200.", "r²SCAN relaxation and single point, in our DFT code (174 atoms): 19 s on one H200.", "single points in HSE06, DD-PBE0, HISS, with the search for lower states, in our DFT code (174 atoms): 41 s on one H200.", "HSE06 relaxation and single point, in our DFT code (174 atoms): 30 s on one H200.", "single points in r²SCAN, HSE06, DD-PBE0, HISS, with the search for lower states, in our DFT code (174 atoms): 136 s on one H200.", "single points in HSE06, with the search for lower states, in our DFT code (174 atoms): 39 s on one H200."]}